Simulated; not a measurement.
{"formula": "ZrNi4Rh", "space_group": "F-43m", "property": "magnetic moments under pressure", "method": {"name": "r²SCAN, from cells of slightly less and more volume with the shape and atoms relaxed, at 0 K", "program": "dft", "known_error": "In our tests of r²SCAN on three strongly magnetic metals, the net moment's fall with pressure was within 12% of the measured one in two of them, but three times too small in YFe₂, and in 29 crystals whose d ln m/d ln V was 1 or more, another meta-GGA found no magnetic order in half, and typically differed by a factor of two in the rest."}, "caution": "The crystal's structure or ground state is in some doubt; see the notes after the results.", "structure": {"cell": {"a": 6.712}, "sites": [["Zr", "4a", 0, 0, 0], ["Ni", "16e", 0.6235, 0.6235, 0.6235], ["Rh", "4c", 0.25, 0.25, 0.25]], "relaxed_in": "r²SCAN", "starting_structure": "a calculated one from the Alexandria database"}, "values": {"log_moment_slope_with_log_volume": 1.98, "hydrostatic_bulk_modulus_GPa": 209}, "ground_state": {"method": "r²SCAN", "program": "dft", "energy_above_hull_meV_per_atom": 0, "magnetic_order": "ferromagnetic"}, "notes_on_the_results": {"notes": ["With 2% less and more volume (steps of 0.02 in ln V), and the shape and atoms relaxed, in the same magnetic order, the pressure changes by +4.37 and −3.99 GPa, which is a bulk modulus of 209 GPa.", "The integral of the spin density's size, which is 0.50 μB per atom, changes by −4.06% when squeezed and by +3.87% when stretched, so d ln m/d ln V is 1.98. The net moment changes by −0.062 and +0.055 μB per formula unit.", "The remaining notes are on the crystal's structure and ground state.", "DFT often gives a metal weak moments that the real one lacks, so this one's may not be real.", "The ground state leaves out spin–orbit coupling, which is strong on Rh, and can change or remove the moments, and with them the order and any gap."]}, "run_times": {"this_property": ["r²SCAN relaxation in a fixed cell, 3 runs (6 atoms, 11×11×11 k-mesh, spin-polarised, 3 steps): 13 to 15 s each on 16 vCPUs (AMD EPYC), summing to 41 s."]}}